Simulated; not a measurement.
{"formula": "Ti2V4As3N3", "space_group": "C2/c", "property": "magnetic ground state among collinear orders", "method": {"name": "r²SCAN", "program": "dft", "known_error": "On metals of V to Ni other than oxides and halides in our tests, it told rightly whether a magnet has a net moment or is an antiferromagnet in 82 of 96, made strong magnets' net moments 14% too large on average, and gave moments to 13 of 22 that have no magnetic order. Its competing phases and elements may have used any of our builds. Put on one zero, their energies agreed within 0.13 meV per atom in nine of ten, but about one magnetic run in fifty ended in another state."}, "notes": ["The moments are spins alone, and a site's is that within a sphere whose radius is about 0.4 of its atom's shortest bond.", "A label such as V1 counts that element's sites, in the structure's order.", "Plain r²SCAN's moments in the antiferromagnetic metals that we tested were about right where the measured ones are large, but 1 to 2 μB too high where those are about 2 μB or less. Plain r²SCAN also gives moments, small or large, to many metals that have no magnetic order."], "caution": "Some of these results are doubtful; see the notes after them.", "structure": {"cell": {"a": 9.403, "b": 5.436, "c": 11.868, "beta": 105.35}, "sites": [["Ti", "8f", 0.0529, 0.0846, 0.9032], ["V", "8f", 0.1125, 0.4213, 0.0868], ["V", "8f", 0.2185, 0.414, 0.4134], ["As", "4e", 0, 0.5678, 0.25], ["As", "8f", 0.1742, 0.0917, 0.2496], ["N", "4c", 0.25, 0.25, 0], ["N", "8f", 0.0808, 0.2429, 0.5001]], "relaxed_in": "r²SCAN", "starting_structure": "a calculated one from the Open Quantum Materials Database"}, "values": {"magnetic_order": "antiferromagnetic", "kind_of_order_is_decided_in_this_method": true, "net_moment_μB_per_formula_unit": 0.0, "site_moments_μB": {"Ti": [0.05, -0.05], "V1": [1.01, -1.01], "V2": [0.99, -0.99], "As1": [0.08, -0.08], "As2": [0.07, -0.07]}, "list_of_orders": [{"order": "the ground state's order (spins opposed in all of the V2–V2 pairs at 2.60 Å, all of the V1–V2 pairs at 2.61 Å, all of the V1–V1 pairs at 2.63 Å, none of the V1–V2 pairs at 3.74 Å, all of the V1–V1 pairs at 4.12 Å, all of the V1–V2 pairs at 4.14 Å and all of the V2–V2 pairs at 4.15 Å)", "energy_meV_per_magnetic_atom": -53}, {"order": "spins opposed in all of the V2–V2 pairs at 2.60 Å, all of the V1–V2 pairs at 2.61 Å, none of the V1–V1 pairs at 2.63 Å, none of the V1–V2 pairs at 3.74 Å, all of the V1–V1 pairs at 4.12 Å, none of the V1–V2 pairs at 4.14 Å and all of the V2–V2 pairs at 4.15 Å (0.7 μB on V)", "energy_meV_per_magnetic_atom": -20}, {"order": "spins opposed in none of the V2–V2 pairs at 2.60 Å, all of the V1–V2 pairs at 2.61 Å, all of the V1–V1 pairs at 2.63 Å, none of the V1–V2 pairs at 3.74 Å, none of the V1–V1 pairs at 4.12 Å, none of the V1–V2 pairs at 4.14 Å and none of the V2–V2 pairs at 4.15 Å (0.6 μB on V)", "energy_meV_per_magnetic_atom": -5.6}, {"order": "parallel spins (0.3 μB on V)", "energy_meV_per_magnetic_atom": 0}]}, "ground_state": {"method": "r²SCAN", "program": "dft", "energy_above_hull_meV_per_atom": 126}, "notes_on_the_results": {"notes": ["By their coarse meshes of k-points, the list's energies can be several meV off.", "Spins are opposed in all of the V2–V2 pairs at 2.67 Å and in all of the V1–V2 pairs at 2.67 Å. The spins form (001) layers 2.0 to 3.7 Å apart, two up and two down. The pairs that N bridges at over 140° are V–N–V at 4.15 Å (176 to 180°), all opposed.", "This is the lowest state found from 54 collinear starts. The list's distances and energies, per V, are from rougher runs with fewer k-points, on the structure relaxed from parallel spins. With the two compared states relaxed and with the full k-points, this state lies 63 meV per V below the state without moments. The list leaves out further states, from −0.5 up."]}}